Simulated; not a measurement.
{"formula": "Cd4Be3Si3O12Te", "space_group": "P-43n", "property": "dielectric response", "method": {"name": "r²SCAN perturbation theory, at 0 K", "program": "dft", "known_error": "In our tests against measurements, in r²SCAN, electronic permittivities of main-group and closed-shell compounds were typically 4% too high (65 crystals), and static ones under 20 were 4% off (85, mostly measured at room temperature)."}, "notes": ["The indices and the reflectance, at normal incidence, hold well below the gap and above the vibrations, and the polarisability is by Clausius and Mossotti's relation.", "Tensors have x along a and y in the plane of a and b, and a Born tensor is that of the atom at its site's listed position, with a row for each direction of the field.", "The listed frequencies are harmonic, at Γ and transverse, with each degenerate set given once. Stability away from Γ wasn't calculated.", "The static permittivity is for a cell that keeps its shape, so it leaves out any part from a piezoelectric strain.", "The values leave out spin–orbit coupling.", "The remaining notes are on the crystal's structure and ground state.", "The gap in r²SCAN is typically 20 to 30% too narrow, by our tests.", "With spin–orbit coupling a gap in r²SCAN is usually too narrow, so it needn't be nearer the real one than the gap without."], "caution": "The crystal's structure or ground state is in some doubt; see the notes after the results.", "values": {"static_permittivity": 8.03, "electronic_permittivity": 3.4, "ionic_permittivity": 4.63, "refractive_index": 1.84, "principal_refractive_indices": [1.845, 1.845, 1.845], "birefringence": 0.0, "reflectance_below_the_gap": 0.088, "electronic_polarisability_Å3_per_formula_unit": 33.7, "static_permittivity_tensor": [[8.03, 0, 0], [0, 8.03, 0], [0, 0, 8.03]], "electronic_permittivity_tensor": [[3.4, 0, 0], [0, 3.4, 0], [0, 0, 3.4]], "born_charges_e": [{"site": "Cd", "mean": 2.27, "tensor": [[2.27, 0.09, 0.16], [0.16, 2.27, 0.09], [0.09, 0.16, 2.27]]}, {"site": "Be", "mean": 2.01, "tensor": [[1.99, 0, 0], [0, 2.01, -0.17], [0, 0.17, 2.01]]}, {"site": "Si", "mean": 3.13, "tensor": [[2.89, 0, 0], [0, 3.25, 0.54], [0, -0.54, 3.25]]}, {"site": "O", "mean": -1.95, "tensor": [[-2.1, 0.26, 0.08], [-0.04, -1.95, -0.57], [0.17, -0.55, -1.79]]}, {"site": "Te", "mean": -1.09}], "infrared_active_frequencies_cm-1": [72, 104, 112, 152, 161, 204, 316, 337, 416, 490, 508, 540, 701, 733, 764, 913, 924, 944], "permittivity_that_each_adds": [0.01, 0.06, 2.35, 0.0, 0.08, 0.46, 0.01, 0.0, 0.06, 0.16, 0.5, 0.0, 0.2, 0.13, 0.1, 0.27, 0.18, 0.05], "other_optical_frequencies_cm-1": [51, 78, 87, 118, 118, 124, 146, 158, 175, 205, 238, 252, 261, 279, 308, 312, 342, 382, 417, 432, 493, 496, 518, 555, 579, 583, 653, 705, 724, 755, 906, 921, 933, 945, 962, 985, 1022], "highest_polar_longitudinal_frequency_cm-1": 1005}, "structure": {"cell": {"a": 8.591}, "sites": [["Cd", "8e", 0.1857, 0.1857, 0.1857], ["Be", "6c", 0.25, 0.5, 0], ["Si", "6d", 0.25, 0, 0.5], ["O", "24i", 0.0626, 0.3538, 0.6464], ["Te", "2a", 0, 0, 0]], "relaxed_in": "r²SCAN", "starting_structure": "a calculated one from the Materials Project"}, "ground_state": {"method": "r²SCAN", "program": "dft", "energy_above_hull_meV_per_atom": 0, "magnetic_order": "none"}, "notes_on_the_results": {"notes": ["Of the 4.63 that the ions add to the mean permittivity, 2.35 comes from the vibration at 112 cm⁻¹ (kinetic energy 65% O and 23% Cd), 0.50 from that at 508 cm⁻¹ (69% O, 16% Be and 14% Si) and 0.46 from that at 204 cm⁻¹ (69% O and 19% Cd). The polar vibrations' mean frequency, weighted by what each adds and taken over inverse squares, is 149 cm⁻¹.", "The lowest optical vibration's kinetic energy is 57% Cd and 40% Te, and the highest one's 64% O and 35% Si.", "The remaining notes are on the crystal's structure and ground state.", "The ground state's band edges weren't searched for again with spin–orbit coupling, so its gap with that may be too wide."]}, "run_times": {"this_property": ["r²SCAN DFPT Γ-point phonons, permittivity and Born charges with their ground state (46 atoms, 3×3×3 k-mesh, further k-points of its own for the field's response): 4.6 min on 16 vCPUs (Intel Xeon)."]}}